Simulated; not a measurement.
{"formula": "Rb3Ce2ThS6", "space_group": "C2/m", "property": "orbital make-up of the electronic states", "method": {"name": "r²SCAN+rVV10, with Löwdin's projections of the states", "program": "our DFT code", "known_error": "In our tests on 61 crystals, our DFT code and VASP agreed within 0.05 eV on a centre and 1 point on a share nine times in ten, but another choice of orbitals often changes a share by 10 to 60% of itself, and typically moves a centre by 0.1 eV, or by 0.3 for an early metal's d and 0.7 for a metal's p."}, "notes": ["Our DFT code projects the states on free atoms' orbitals, made orthogonal by Löwdin's method, and our own script averages over energy, so counts and shares are approximate.", "A shell's centre is the mean energy of the middle 80% of its filled states, over all its element's atoms, and its marks are the means around their 10% and 90% points. Its count includes its share of the bonds, so a formally empty shell has one too.", "Energies are from the Fermi level, and states are counted down to −12 eV, or −17 for Rb 4p, Ce 5d, Th 6d and S 3p. A shell may have gaps between its marks, so its centre is a mean and needn't be a level. Weight in a distant band can pull a mark far out, and the centre too.", "Densities of states are of both spins, and are converged to about 5%, except beside narrow peaks and in dips. Those at the Fermi level are averaged over about 0.1 eV, so beside a steep edge they take in its tail.", "The empty d shell of Rb isn't projected on, though those of Ca, Sr and Ba are. So the other atoms' figures take in part of that weight, and can read up to about a fifth higher than they would beside one of those three.", "The rest of the states lies in shells that aren't named, such as most elements' outer s, or in no orbital, as between the atoms. Most metals' empty p shells aren't projected on, so their neighbours' counts and shares take in part of that weight.", "The d shells of Ce and Th are wide enough to take in part of the neighbours' states, so their weight in the filled states and at the Fermi level can be too high.", "The f shell of Th is empty in the free atom, so its count is mixed in from other states, and its weight in the filled states and at the Fermi level depends much on the projection.", "The remaining notes are on the crystal's structure and ground state.", "r²SCAN leaves the 4f electron of trivalent Ce at the Fermi level, which can make an insulator a metal. A partly filled 4f shell has several states in r²SCAN, and a calculation can end in one that is up to 0.1 eV per atom above the lowest.", "r²SCAN+rVV10 can give a metal moments that are too large, or that the real one lacks, and can choose the wrong order."], "caution": "The crystal's structure or ground state is in some doubt; see the notes after the results.", "values": {"filled_shells": {"Rb 4p": {"electrons_per_atom": 6.0, "centre_eV": -12.78, "lower_mark_eV": -13.3, "upper_mark_eV": -12.6}, "Ce 5d": {"electrons_per_atom": 1.8, "centre_eV": null, "lower_mark_eV": null, "upper_mark_eV": -1.5}, "Ce 4f": {"electrons_per_atom": 1.2, "centre_eV": -0.97, "lower_mark_eV": -3.1, "upper_mark_eV": -0.5}, "Th 6d": {"electrons_per_atom": 2.3, "centre_eV": null, "lower_mark_eV": null, "upper_mark_eV": -2.4}, "Th 5f": {"electrons_per_atom": 0.6, "centre_eV": -3.7, "lower_mark_eV": -4.5, "upper_mark_eV": -2.5}, "S 3p": {"electrons_per_atom": 4.8, "centre_eV": -4.18, "lower_mark_eV": -5.1, "upper_mark_eV": -3.5}}, "states_at_the_fermi_level_per_eV_per_atom": 0.62, "mean_states_per_eV_per_atom_in_ranges_from_the_fermi_level": {"−1.5 to 0 eV": 0.17, "−0.3 to 0 eV": 0.28, "0 to 0.3 eV": 1.32, "0 to 1.5 eV": 1.99}, "shares_at_the_fermi_level_percent": {"Ce 4f": 52, "Ce 5d": 22, "Th 6d": 11, "S 3p": 4, "Th 5f": 3, "the rest": 8}, "states_at_the_fermi_level_per_eV_per_atom_of_its_element": {"Ce 5d": 0.81, "Ce 4f": 1.93, "Th 6d": 0.8, "Th 5f": 0.25, "S 3p": 0.046}}, "structure": {"cell": {"a": 7.289, "b": 12.625, "c": 7.998, "beta": 107.68}, "sites": [["Rb", "2a", 0, 0, 0], ["Rb", "4g", 0, 0.3309, 0], ["Ce", "4h", 0, 0.1665, 0.5], ["Th", "2d", 0, 0.5, 0.5], ["S", "4i", 0.2424, 0, 0.7021], ["S", "8j", 0.2297, 0.3375, 0.7013]], "relaxed_in": "r²SCAN+rVV10", "starting_structure": "a calculated one from the Alexandria database"}, "ground_state": {"method": "r²SCAN+rVV10", "program": "our DFT code", "energy_above_hull_meV_per_atom": 19, "magnetic_order": "antiferromagnetic", "kind_of_order_is_decided_in_this_method": false}, "notes_on_the_results": {"notes": ["Part of Ce 5d lies far down, among the s bands, which pull its lower mark down to −12.8 eV, and can pull its centre too, which comes out at −5.02 eV, so neither is given as a value.", "Part of Th 6d lies far down, among the s bands, which pull its lower mark down to −13.8 eV, and can pull its centre too, which comes out at −5.55 eV, so neither is given as a value.", "Within 1.5 eV of the Fermi level the density of states, per eV and atom and averaged over about 0.1 eV, is highest (3.73) at +1.10 eV. Unaveraged, it is under 0.002, as in a gap or a very light band, from about −3.28 to −0.88 eV.", "These states are calculated without spin–orbit coupling, which would split Ce 4f, Rb 4p, Th 5f and Th 6d.", "The remaining notes are on the crystal's structure and ground state.", "The magnetic order is undecided, since the lowest states are too close to rank with confidence.", "The ground state's Fermi level lies about 0.3 eV above a gap of about 0.4 eV, with 2 electrons between them for every 24 atoms."]}, "run_times": {"this_property": ["Our DFT code, r²SCAN+rVV10 single point with density of states (24 atoms, 108 k-points, 605-point k-mesh for the density of states, spin-polarised): 2.1 min on 16 vCPUs (AMD EPYC)."]}}